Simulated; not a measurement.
{"fragment": "HCOO", "formula": "CHO2", "covered_by": "N(CH3)2*, 5 in the cell, or 4.5 a nm²", "face": "Mo(110)", "about": "Part of a network of reactions for the thermal atomic layer deposition of Mo on itself. The slab was cut from the crystal at rev-vdW-DF2's lattice (a = 3.149 Å), and is 6.7 Å thick, with its lowest 50% of atoms held. In rev-vdW-DF2's tests of this slab with Cl, CO and an adatom, a finer k-mesh than the energies' moved an energy of adsorption by up to 0.03 eV (1.5%), a wider cell (where the site was the same) by 0.02 eV (0.8%), and more held layers by 0.02 eV (0.9%), where the percentages are of those energies' mean size. ", "method": "Plane-wave PAW DFT in our DFT code. rev-vdW-DF2 made the structures and vibrations, from starts that learned potentials proposed, and r²SCAN+rVV10, optB88-vdW and RPBE are single points on those structures. optB88-vdW is close kin to rev-vdW-DF2, so their agreement shows little. RPBE has no dispersion, so it binds large fragments too weakly, to the slab and to each other. A star marks what is adsorbed. Energies are electronic, with no zero-point energy unless they say so. PET-MAD ran with D3 dispersion. The slab is Mo64, with its lowest 32 atoms held, in a cell of 1.12 nm² by 25 Å, with a dipole correction. Its k-mesh is 2×2 shifted for structures and 3×3 for energies, which are extrapolated from a Gaussian smearing of 0.2 eV. Each energy had a search for lower electronic states. rev-vdW-DF2's also tested for a magnet, and the other methods have spin only where it found one. In a bond or a structure the slab's atoms are marked (s) and the layer's (l), and z is from the slab's highest atom under the layer alone. Atoms count as bonded within 1.22 times the sum of their covalent radii plus 0.1 Å, and hollows of different stacking aren't told apart. Wavenumbers are with the slab held still, so by the reduced mass the stretch of a bond to one of its atoms is too low, by up to about half where that atom is much the lighter. The layer is held still too, so the stretch of a heavy atom's bond to one of its light atoms can be several times too low. The layer's copies are spectators, and whatever the equation names is added to them. Every structure has that same count, which stay whole on the slab but are arranged anew, and its energy is taken against the layer alone, as its own search arranged it, which needn't be the lowest way. What is added can squeeze the spectators into the rest of a small cell, which can cost more than on a wide face at this coverage. Only a metal atom that is added, bare or in a complex, may bond to spectators, and not if one of its ligands is their like. Any other bond to one counts as another species, and so as another step. Whether such a layer would form, or last at a process's temperature, isn't tested here.", "the_layer_alone_in_rev-vdW-DF2": {"copies_by_their_bonds": {"N to 2 Mo": 3, "H to 1 Mo; N to 2 Mo": 2}}, "known_errors": ["Against 9 binding energies of H, O and small molecules on Ru, Rh and Ir, derived from measurements, the mean absolute error was 0.33 eV (29% of the mean size) in rev-vdW-DF2, 0.49 (43%) in r²SCAN+rVV10, 0.33 (29%) in optB88-vdW and 0.29 (25%) in RPBE. In rev-vdW-DF2, all of them were too strong. RPBE's error is mostly that of NH₃ and two alkanes, which it binds too weakly or not at all. In rev-vdW-DF2, 7 differences between them of over 0.2 eV (0.61 on average) were 25% off, and 100% had the right sign. So rev-vdW-DF2 missed our pass mark (0.2 eV and 25%, with differences under 50% off and 85% right in sign). Trends between faces are barely tested. No measured case had a halogen, a precursor or a large ligand, or was on Mo or a compound.", "That check is of clean faces. Among spectators only two values were checked, water's binding among O on Ru and CO's barrier to burning among O on Rh (with 0.44 of a layer, against the measured 0.5), and the mean absolute error was 0.18 eV (20% of the mean size) in rev-vdW-DF2, 0.33 (37%) in r²SCAN+rVV10, 0.18 (21%) in optB88-vdW and 0.27 (30%) in RPBE. These are too few for a pass.", "A lower arrangement may exist. A fragment that is no step's reactant has seldom had such a start.", "Of 161 random states and tops on covered faces, a search twice as long from another seed found one lower by over 0.1 eV for 29 (18%), by 1.12 eV at most, and only a higher one for 25. It found one for 1 of the 2 that had none.", "In 14 random cases with no spin in the narrower cells, VASP's r²SCAN+rVV10 gave the saddles' heights over their two ends within 0.008 eV of this program's on average (1.0% of their mean size), and 0.04 eV at worst."], "search": "The learned potential PET-MAD relaxed 72 starts, and then 32 changes to the lowest. Another learned potential relaxed the lowest again. DFT relaxed 5 of the proposed structures.", "reaction": "2 H2O(g) + CH4(g) → HCOO* + 3.5 H2(g)", "its_energy_eV": {"covered": {"rev-vdW-DF2": 0.54, "r²SCAN+rVV10": 0.5, "optB88-vdW": 0.38, "RPBE": 2.15, "range": "1.77 eV, 198% of their mean size (0.16 eV without RPBE)", "signs": "agree"}, "clean": {"rev-vdW-DF2": -0.16, "r²SCAN+rVV10": -0.11, "optB88-vdW": -0.26, "RPBE": 0.98}}, "rise_from_the_clean_face_eV": {"rev-vdW-DF2": 0.7, "r²SCAN+rVV10": 0.6, "optB88-vdW": 0.64, "RPBE": 1.17, "range": "0.57 eV, 73% of their mean size (0.10 eV without RPBE)", "signs": "agree"}, "in_rev-vdW-DF2": {"bonded": "O to 3 Mo; C to 2 Mo; O to 2 Mo", "bonded_on_the_clean_face": "O to 2 Mo (×2); C to 2 Mo", "bonds_to_the_slab_Å": {"O1–Mo(s)": [2.12, 2.25, 2.29], "C2–Mo(s)": [2.29, 2.38], "O4–Mo(s)": [2.1, 2.3]}, "own_bonds_Å": {"O1–C2": 1.42, "C2–H3": 1.1, "C2–O4": 1.38}, "bader_charge_e": -1.48, "bader_charges_e": {"O1": -1.11, "C2": 0.68, "H3": 0.04, "O4": -1.09}, "work_function_eV": {"the_layer_alone": 3.07, "with_it": 3.12}, "wavenumbers_cm-1": "154 221 231 381 410 476 584 795 973 1069 1240 2931", "to_the_nearest_spectators_Å": ["O1–H(l) 2.08", "H3–H(l) 2.24", "O1–C(l) 2.66"], "structure_Å": "O1 0.00 0.00 1.13; C2 -1.23 0.62 1.50; H3 -1.64 0.20 2.43; O4 -1.08 1.99 1.51; Mo(s) -1.32 -0.72 -0.36; Mo(s) 0.61 1.87 -0.05; Mo(s) 1.49 -0.79 -0.36; Mo(s) -2.26 1.90 -0.23; H(l) 0.61 -1.58 2.34; H(l) -2.75 -1.73 2.57; C(l) 1.95 0.89 2.70"}, "doubts": ["Some of these results are doubtful; see the notes after them."], "notes_on_the_results": {"doubts": ["In rev-vdW-DF2 1 of 5 starts of HCOO* didn't stay as they were. The lowest of those became HCO* + O*, 0.61 eV below the given state, which may be short-lived."]}, "run_times": ["a search for a fragment's layers with the learned potential PET-MAD (136 atoms): 2,316 s on 16 vCPUs (AMD EPYC).", "anneals by molecular dynamics, and relaxations with a learned potential, and not DFT (109 atoms): 113 s on one shared H100.", "relaxations with a learned potential, and not DFT, 2 runs (109 to 113 atoms): 2 to 3 s each on one shared H100.", "rev-vdW-DF2 relaxation of a slab in our DFT code, 10 runs (109 to 113 atoms): 74 to 228 s each on 16 vCPUs (AMD EPYC, Intel Xeon).", "rev-vdW-DF2 single point on a slab in our DFT code, with a search for lower electronic states, 4 runs (109 to 113 atoms): 50 to 1,684 s each on 16 vCPUs (AMD EPYC, Intel Xeon).", "a search for a fragment's poses with the learned potential PET-MAD (68 atoms): 319 s on 16 vCPUs (AMD EPYC).", "a search for a fragment's poses among spectators with the learned potential PET-MAD (113 atoms): 1,295 s on 16 vCPUs (Intel Xeon).", "r²SCAN+rVV10 single point on a slab in our DFT code, with a search for lower electronic states, 2 runs (109 to 113 atoms): 133 to 220 s each on 16 vCPUs (AMD EPYC).", "optB88-vdW single point on a slab in our DFT code, with a search for lower electronic states, 2 runs (109 to 113 atoms): 53 to 143 s each on 16 vCPUs (AMD EPYC, Intel Xeon).", "RPBE single point on a slab in our DFT code, with a search for lower electronic states, 2 runs (109 to 113 atoms): 45 to 173 s each on 16 vCPUs (AMD EPYC, Intel Xeon).", "rev-vdW-DF2 force constants of an adsorbate by finite differences in our DFT code (113 atoms): 917 s on 16 vCPUs (Intel Xeon)."]}